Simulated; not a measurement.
{"formula": "La6C2NF3", "space_group": "C2/m", "property": "optical response and colour of a metal", "method": {"name": "r²SCAN", "program": "dft", "known_error": "In our tests on 21 metals, its reflectance near 633 nm missed the measured one by 4 percentage points in the median, but by 19 to 28 in copper, TiN and AuAl₂, and in an earlier test by 38 in VN."}, "notes": ["The spectrum is that of independent particles, without local fields or spin–orbit coupling. The free electrons' damping isn't calculated, but taken as 0.1 eV. The transitions between bands are smeared by 0.1 eV, and their lifetimes, which would smooth peaks and dips, are left out.", "A reflectance is a flat surface's at normal incidence, and the colour is that of its mirror reflection in daylight. They and ε are means over polarisations. The film is free-standing and has that mean ε, and the sunlight is AM1.5G. The sphere is far smaller than the wavelength, and a value for a range is a mean over photon energy. The dip is the lowest clear local minimum from 390 to 750 nm, and its place is only rough.", "r²SCAN misplaces the f levels of La, so the transitions from or to them are unreliable.", "The lowest plasmon is taken as the first energy at which ε₁ rises through zero with an ε₂ under 2, or under 5 if that zero is sharp. The strongest peak of energy loss can lie far higher. Over 8 eV ε₁ often grazes zero, so the plasmon can be many eV wide, and another zero could have counted. Its energy hasn't been tested against measurement."], "structure": {"cell": {"a": 6.485, "b": 11.253, "c": 6.662, "beta": 108.93}, "sites": [["La", "4i", 0.2551, 0, 0.7736], ["La", "8j", 0.24, 0.1649, 0.2257], ["C", "4g", 0, 0.3338, 0], ["N", "2a", 0, 0, 0], ["F", "2d", 0, 0.5, 0.5], ["F", "4h", 0, 0.176, 0.5]], "relaxed_in": "r²SCAN", "starting_structure": "a calculated one from the Alexandria database"}, "values": {"unscreened_plasma_energy_of_free_electrons_eV": 3.93, "least_unscreened_plasma_energy_over_polarisations_eV": 3.08, "polarisation_of_plasmon_and_onset": "in the direction in which the crystal conducts best", "lowest_plasmon_eV": 10.35, "interband_onset_eV": null, "reflectance_percent": {"450 nm": 19, "550 nm": 20, "633 nm": 21, "650 nm": 23}, "permittivity_at_633_nm": {"ε1": 0.61, "ε2": 3.2}, "dip_in_reflectance": {"wavelength_nm": 480, "reflectance_percent": 18}, "interband_ε2": {"0.5 eV": 29, "0.75 eV": 12, "1 eV": 17, "1.25 eV": 7.7, "1.5 eV": 3.4, "2 eV": 3.1, "3 eV": 4.0, "5 eV": 5.6}, "colour_CIELAB": {"L*": 51, "a*": 1, "b*": 1, "C*": 1}, "sunlight_absorbed_by_an_opaque_piece_percent": 51, "daylight_through_a_10_nm_film_percent": 68, "width_of_hyperbolic_range_eV": 0.0, "absorption_of_a_small_sphere_in_water_um2_per_um3": {"400 to 700 nm": 19, "700 to 1350 nm": 21}, "mean_interband_ε2_from_800_to_2500_nm": 12}, "ground_state": {"method": "r²SCAN", "program": "dft", "energy_above_hull_meV_per_atom": 31, "magnetic_order": "none"}, "notes_on_the_results": {"notes": ["The free electrons' plasma energy is 3.93 eV (4.3 along a, 4.3 along b and 3.1 perpendicular to the ab plane). The plasmon is given for light polarised in the direction in which the crystal conducts best. That polarisation's ε₁ first rises through zero at 1.89 eV, but with an ε₂ of 2.5 that is too damped to count as a plasmon. With such a loss a zero counts only if its width is under a fifth of its energy, and this one's width is 0.45 eV. The lowest zero that is sharp, or has little loss, is the plasmon at 10.35 eV.", "Up to 8 eV, the mean ε₂ of the transitions between bands has a local peak of 9.4 at 3.9 eV. For light polarised in the direction in which the crystal conducts best, the ε₂ of the transitions between bands is already over 1 at 0.3 eV, the lowest energy that is looked at, so no onset is given. A clear window, in which it stays under 1 just above the plasmon, is looked for only where the plasmon lies under 5 eV.", "At 633 nm, depending on the polarisation, the reflectance runs from 17 to 26%, a contrast of 9 points.", "Between 0.5 and 5 eV, a small sphere of it in water absorbs with its most prominent peak at 1.63 eV, where its cross-section for each volume is 63 μm² per μm³ and ε is −3.4 + 2.2i for the polarisation that absorbs most. The sphere's plasmon needs ε₁ near −3.5 and a small ε₂.", "From 4.78 eV to 5.57 eV, ε₁ is negative for one polarisation and positive for another, and that is the widest of several such stretches. But to count as hyperbolic it has to be larger in size than ε₂ in both, and no such range is 0.05 eV wide. Within that stretch it comes nearest at 4.92 eV, where ε is −0.48 + 5.9i perpendicular to the ab plane and 1.8 + 5.4i along a."]}, "run_times": {"this_property": ["r²SCAN single point with independent-particle optics (12 atoms, 294 k-points, 191 bands, k·p interpolation between the k-points): 79 s on 16 vCPUs (AMD EPYC)."]}}